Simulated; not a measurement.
{"material": "amorphous Ti₉₀Ge₁₀ oxide", "nominal_atomic_percent": {"Ge": 3.33, "O": 66.67, "Ti": 30.0}, "how_its_cells_were_made": "The learned potential PET-MAD-S 1.6 cooled 6 melts of about 100 atoms (starting temperature 2700 to 3300 K) at 60 to 73 K/ps, with its pressure corrected to DFT's, to 45% of their starting temperature, and then to 300 K in a few ps. VASP, in r²SCAN+rVV10 without spin, then relaxed each glass's atoms and volume at 0 K. Springs kept the hot anions from pairing. So fast a quench leaves more disorder than a real glass has, and the composition may really crystallise or unmix.", "cell": "Number 4 of 6. One cell's values scatter about the glass's.", "atoms_in_the_cell": {"Ge": 3, "O": 66, "Ti": 30}, "structure": {"method": "A learned potential's quench, last relaxed in r²SCAN+rVV10 by our DFT code.", "cubic_cell_side_angstrom": 10.404, "positions_angstrom": {"Ge": [[2.95, 9.8, 7.15], [0.95, 9.59, 1.32], [0.29, 9.86, 9.0]], "O": [[5.16, 5.29, 5.37], [1.8, 3.34, 1.11], [9.38, 1.37, 4.73], [0.68, 5.73, 10.21], [3.17, 8.67, 8.45], [5.04, 7.09, 7.69], [1.11, 7.04, 4.3], [6.09, 6.02, 2.29], [7.56, 8.26, 7.47], [3.14, 6.97, 1.0], [5.96, 7.89, 5.28], [8.46, 3.48, 5.95], [1.45, 0.47, 4.91], [9.22, 9.36, 5.37], [7.51, 6.04, 6.41], [5.62, 0.24, 8.06], [2.32, 2.47, 3.67], [9.32, 10.34, 7.8], [7.06, 4.22, 4.17], [0.55, 4.8, 7.72], [3.71, 1.21, 9.63], [3.74, 8.92, 5.87], [7.66, 8.02, 1.21], [7.29, 9.98, 9.63], [0.24, 8.06, 8.88], [3.67, 1.34, 1.85], [5.81, 2.63, 6.4], [1.89, 3.22, 9.07], [4.89, 8.86, 10.33], [9.98, 6.88, 6.61], [8.85, 9.69, 2.68], [4.09, 4.23, 0.58], [1.8, 9.88, 10.19], [2.62, 6.13, 6.46], [9.76, 9.74, 0.23], [3.71, 7.18, 3.97], [6.36, 9.83, 3.51], [1.13, 0.86, 1.86], [6.92, 0.01, 5.9], [9.56, 3.55, 2.73], [1.34, 5.57, 2.14], [0.4, 2.09, 6.76], [8.96, 5.92, 1.62], [7.09, 4.3, 0.41], [1.21, 9.89, 7.31], [7.27, 1.69, 3.54], [9.71, 3.67, 10.23], [8.41, 1.53, 0.89], [3.56, 4.8, 3.18], [0.57, 4.3, 4.95], [3.44, 1.04, 6.92], [8.54, 7.17, 4.06], [5.78, 6.29, 9.9], [8.37, 6.36, 9.27], [4.23, 3.71, 8.32], [6.13, 0.49, 1.23], [2.37, 9.18, 2.6], [5.23, 3.05, 2.81], [8.62, 2.44, 8.42], [2.78, 3.53, 6.26], [4.26, 0.49, 4.12], [3.02, 5.89, 9.1], [6.55, 4.64, 8.08], [0.41, 7.99, 1.87], [6.08, 2.4, 9.49], [0.56, 1.31, 9.32]], "Ti": [[2.5, 0.56, 3.32], [8.07, 0.05, 4.21], [4.81, 1.99, 7.72], [3.34, 3.26, 2.29], [2.28, 7.22, 2.83], [5.49, 1.17, 2.82], [5.3, 0.12, 9.98], [4.31, 6.92, 5.7], [2.57, 4.5, 7.86], [9.05, 7.66, 2.4], [10.39, 2.97, 8.43], [8.46, 7.52, 5.82], [4.11, 7.47, 9.35], [7.48, 10.03, 7.78], [7.15, 6.21, 0.86], [2.09, 1.65, 10.39], [1.5, 2.8, 5.33], [8.51, 3.03, 4.13], [5.39, 4.87, 3.51], [10.15, 6.39, 8.78], [5.46, 4.15, 9.73], [5.45, 9.59, 5.1], [10.32, 4.56, 1.44], [0.94, 5.95, 5.68], [2.45, 5.39, 0.48], [6.81, 6.47, 8.14], [10.37, 0.32, 6.01], [6.84, 4.19, 6.16], [8.02, 2.79, 10.1], [8.07, 10.17, 0.93]]}}, "density": {"method": "The volume that VASP's r²SCAN+rVV10 gave after the learned potential's quench.", "known_error": "It was 4% from the measured density (root mean square) in 45 oxide glasses and dense films.", "g_per_cm3": 4.0}, "thermal_conductivity": {"method": "Calculated by the harmonic theory of Allen and Feldman, in r²SCAN+rVV10 without spin, by our plane-wave PAW DFT code. That relaxed the cell's atoms again at its volume, to 0.003 eV/Å, and found its force constants by perturbation theory, at 500 eV and Γ. They were interpolated to 4×4×4 wavevectors, with the long-ranged forces of the Born charges. A mode's diffusivity sums its couplings to the others by the heat flux, and we gave that sum's delta function a Gaussian's standard deviation of 1.3 meV, which is four spacings of the lower half of the modes. The modes have Bose–Einstein statistics, and the structure is frozen at every temperature. Anharmonicity, the long free paths of sound waves, any electrons' heat and a film's interfaces are left out.", "known_error": "It usually reads low, and it failed its check on films. For about 55 bulk oxide glasses at room temperature, it gave a median 0.8 of the measured value, and 0.65 to 1.1 for eight in ten. About a quarter of those were measured as diffusivities, which we multiplied by our own heat capacities. For 19 oxide and nitride films the median was 0.8 too, but that range was 0.5 to 1.6, and it predicted the changes between one laboratory's films no better than assuming none. In–Zn and In–Ga–Zn oxides read 0.45 to 0.75, and no oxide of Hf or Zr could be checked. Other temperatures are nearly unchecked, and the cold values can be much lower still, as Si₃N₄'s was at 100 K.", "at_300_k_w_per_m_k": 1.17, "along_x_y_and_z_at_300_k_w_per_m_k": [1.18, 1.11, 1.21], "by_temperature_w_per_m_k": {"100 K": 0.513, "150 K": 0.762, "200 K": 0.943, "250 K": 1.07, "300 K": 1.17, "400 K": 1.28, "500 K": 1.35, "600 K": 1.39}}, "dielectric_response": {"method": "Perturbation theory in r²SCAN+rVV10 by our DFT code, on a shifted 2×2×2 mesh, with the ions' part from the harmonic modes at Γ. One soft mode can dominate that part in a cell.", "known_error": "These weren't themselves checked against measurements. In 356 oxide cells both constants were a median 2% above those of a method in VASP, whose static constant erred by about 25% against measured oxides. That one was 1.6 to 1.8 times too high for five of nine films with much La or Zr, and only 0.4 to 0.6 of the four highest measured constants, those of Nb₂O₅, SrTa₂O₆, LaLuO₃ and a bismuth borate.", "electronic_dielectric_constant": 5.42, "static_dielectric_constant": 28.3, "mean_born_charges_e": {"Ge": 4.34, "O": -2.62, "Ti": 5.33}}, "run_times": ["r²SCAN+rVV10 relaxation, perturbation theory with a field and Allen–Feldman sums in our DFT code (99 atoms): 571 s on 16 vCPUs (AMD EPYC)."]}